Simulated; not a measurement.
{"formula": "LiAg2IrF8", "space_group": "P2/m", "property": "band gap", "method": {"name": "HSE06, without phonons or spin–orbit coupling", "program": "The DFT code (and the DFT code for the ground state's spin–orbit coupling)", "known_error": "In our one test on a magnet of a 4d or 5d metal HSE06's gap was about 2 eV wider than the measured one, and in 44 magnetic insulators of 3d metals it missed by 0.7 eV on average."}, "notes": ["Whether the gap is direct is judged in the zone of the magnetic cell, which is twice as large as the crystal's primitive cell and folds its bands.", "Spin–orbit coupling, which is left out, may change this gap.", "An atomic sphere holds only a third to three quarters of a 4d or 5d ion's spin.", "The remaining notes are on the crystal's structure and ground state.", "The magnetic orders were compared without spin–orbit coupling, which is strong on Ir, and can change which is lowest.", "r²SCAN+rVV10 can choose the wrong magnetic order, or give one to a crystal that really has none."], "values": {"band_gap_eV": 0.63, "gap_type": "indirect", "least_direct_gap_eV": 0.67, "band_gap_with_spin_orbit_eV": null, "sizes_of_the_largest_moments_within_atomic_spheres_μB": {"Ir": 0.57, "Ag": 0.31}}, "structure": {"cell": {"a": 4.77, "b": 6.889, "c": 5.052, "beta": 97.92}, "sites": [["Li", "1a", 0, 0, 0], ["Ag", "2l", 0.5, 0.2352, 0.5], ["Ir", "1b", 0, 0.5, 0], ["F", "2m", 0.32, 0, 0.2365], ["F", "2n", 0.3564, 0.5, 0.2473], ["F", "4o", 0.1207, 0.2933, 0.7869]], "relaxed_in": "r²SCAN+rVV10", "starting_structure": "a calculated one from the Alexandria database"}, "ground_state": {"method": "r²SCAN+rVV10", "program": "The DFT code, and the DFT code for spin–orbit coupling, in r²SCAN's locally collinear form", "energy_above_hull_meV_per_atom": 53, "band_gap_eV": 0.22, "band_gap_with_spin_orbit_eV": 0.22, "magnetic_order": "antiferromagnetic"}, "notes_on_the_results": {"notes": ["HSE06 with spin–orbit coupling isn't set up here for magnets. The change that the coupling makes in r²SCAN+rVV10 would leave a gap of 0.63 eV, but what it does to this partly filled shell there needn't hold in HSE06.", "The remaining notes are on the crystal's structure and ground state.", "Spin–orbit coupling takes the ground state's largest spin moment from 0.57 to 0.28 μB.", "The two runs' gaps are 0.22 eV with the coupling and 0.22 eV without it. With the coupling, single spins ended up to 60° from their starting order and axis, so its changes include that.", "With spin–orbit coupling, Ir's spin density can point many ways within each atom, and r²SCAN has no unique form for that. The run with it takes the locally collinear form, which follows the spin's direction at each point. The gap and Ir's spin can depend strongly on that choice, and on the code. The projected form, which is the DFT code's default and takes only the spin along one axis, tends to give narrower gaps, and the multicollinear form wider ones. None is known to be the most accurate."]}, "run_times": {"this_property": ["HSE06 single point with band energies, 3 runs (24 atoms, 20 k-points, spin-polarised): from 31 s (bands at 6 k-points) to 76 s (bands at 5 k-points) on 16 vCPUs, summing to 2.7 min.", "PBEsol+U single point, 4 runs (24 atoms, 10 k-points, spin-polarised): 16 to 18 s each on 4 vCPUs (Intel Xeon), summing to 66 s.", "PBEsol+U search for the lowest filling of the orbitals (24 atoms, 10 k-points, spin-polarised, light settings): 2.8 min on 4 vCPUs (Intel Xeon).", "PBEsol+U single point (24 atoms, 10 k-points, spin-polarised): 25 s on 4 vCPUs (Intel Xeon).", "Together these used 60 vCPU-minutes."]}}